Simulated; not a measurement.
{"formula": "SrGa2Te4", "space_group": "Cccm", "property": "refractive index and optical absorption", "method": {"name": "r²SCAN+rVV10 by independent particles, moved to HSE06's gap, without excitons, local fields, phonons or spin–orbit coupling", "program": "dft", "known_error": "In our tests on 54 crystals with direct gaps over 1.2 eV, it missed the refractive index measured below the gap by 3% on average, while Abbe numbers were about a quarter too high, and absorption near the edge was often only half the measured."}, "notes": ["If p, d or f levels of Te form a band edge, spin–orbit coupling mixes them, which can brighten a weak or forbidden transition, though not one that parity forbids, and can shrink the spread between polarisations.", "The onsets share the error of HSE06's gap. In our tests on 150 semiconductors to which it gave 1 to 4 eV, HSE06 missed the measured gap by 0.3 eV on average, and was up to about 1 eV too narrow in ionic ones.", "Coordinates of k are in the reciprocal axes of the conventional cell.", "The remaining notes are on the crystal's structure and ground state.", "Without spin–orbit coupling, a narrow gap in r²SCAN+rVV10 of a compound of Sb, Te, Hg or Tl can be too wide as well as too narrow.", "With spin–orbit coupling a gap in r²SCAN+rVV10 is usually too narrow, so it needn't be nearer the real one than the gap without."], "caution": "Some of these results are doubtful; see the notes after them.", "values": {"refractive_index_at_long_wavelengths": 2.85, "electronic_permittivity": 8.11, "refractive_index_at_589_nm": 3.33, "refractive_index_at_589_nm_by_polarisation": {"along a": 3.59, "along b": 3.18, "along c": 3.2}, "birefringence_at_long_wavelengths": 0.319, "birefringence_at_589_nm": 0.414, "abbe_number": null, "onset_of_direct_absorption_at_1_per_μm_eV": 2.3, "onset_above_band_gap_eV": 1.24, "onset_of_direct_absorption_at_10_per_μm_eV": 2.56, "direct_absorption_at_589_nm_per_μm": 0.21, "efficiency_of_an_ideal_solar_cell_0.5_μm_thick_by_direct_absorption_percent": 7.2}, "structure": {"cell": {"a": 6.727, "b": 11.659, "c": 11.711}, "sites": [["Sr", "4a", 0, 0, 0.25], ["Ga", "8l", 0.0012, 0.2582, 0], ["Te", "8k", 0.25, 0.25, 0.1739], ["Te", "8l", 0.2377, 0.9236, 0]], "relaxed_in": "r²SCAN+rVV10", "starting_structure": "a measured one from the Crystallography Open Database"}, "ground_state": {"method": "r²SCAN+rVV10", "program": "dft", "energy_above_hull_meV_per_atom": 0, "magnetic_order": "none"}, "notes_on_the_results": {"notes": ["Every transition is moved up by 0.43 eV, which makes the least direct gap 1.23 eV, as in HSE06. The band gap in HSE06 is 1.07 eV, and without phonons nothing is absorbed between the two.", "The transition across r²SCAN+rVV10's least direct gap, at the zone-boundary point k = (0, 1, 0), is forbidden or nearly so: its Kane energy 2|p|²/m is under 0.01 eV. The first transition at that point whose mean Kane energy is 1 eV or more lies 1.44 eV higher.", "Direct absorption that is under 1 per μm, but can still matter in a thick piece, begins at the least direct gap of 1.23 eV.", "Some polarisation reaches 1 per μm at 2.24 eV, and at 2.39 eV all of them do, a spread of 0.15 eV. By axis, it is first reached at 2.39 eV along a, 2.35 eV along b and 2.24 eV along c.", "Up to 8 eV, the mean ε₂, smoothed, has peaks of 10 at 3.7 eV and 13 at 5.4 eV.", "Light of 589 nm lies above the direct gap, so the index there is the real part of a complex one, which we haven't tested and which can change fast with the wavelength. The mean index rises by 0.7906 from 656 to 486 nm, for an Abbe number of 2.9, which doesn't count, since the crystal absorbs at or near those wavelengths.", "Sunlight (AM1.5G) offers 45.0 mA/cm² above the band gap of 1.07 eV, of which a film 500 nm thick on a mirror, with no reflection at its front, absorbs 10.6 by direct transitions. With only the radiative loss of a perfect absorber with that gap, a film's efficiency would be 7.2%.", "Spin–orbit coupling, which is left out, narrows the least direct gap by 0.07 eV, and may move the onsets by as much.", "The remaining notes are on the crystal's structure and ground state.", "Learned potentials relaxed some other structures of this formula and put them higher, and DFT didn't calculate them, so one may still be lower."]}, "run_times": {"this_property": ["HSE06 single point with band energies (14 atoms, 32 k-points, bands at 1 k-point): 19 s on 32 vCPUs (AMD EPYC).", "r²SCAN+rVV10 single point with independent-particle optics, 2 runs (14 atoms, 81 k-points): 55 s (1 k-point for the optics, 34 empty bands) and 16 min (90 empty bands) on 4 vCPUs (AMD EPYC).", "Together these used 78 vCPU-minutes."]}}